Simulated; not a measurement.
{"formula": "C4HN5", "space_group": "P2_1/c", "property": "Bader charges", "method": {"name": "r²SCAN+rVV10, with Bader's analysis of the density", "program": "our DFT code", "known_error": "In our tests on over 100 crystals, our DFT code's and VASP's mean charges of an element differed by 0.01 e in the median, and by about 0.3 e at most, in perchlorates, where our DFT code's match a calculation with all the electrons."}, "notes": ["Sites are numbered by element in the order of the structure's list, and are given only where an element's atoms differ by 0.05 e or more.", "A Bader charge is not an oxidation state: in a salt it's usually smaller, and in an alloy it also counts how the atoms share the space.", "Our own script averages the atoms' charges, and gives any maximum of the density on a bond between two like atoms of a non-metal or metalloid to those atoms.", "The remaining notes are on the crystal's structure and ground state.", "In a crystal of molecules, the gap in r²SCAN+rVV10 was typically 35 to 45% narrower than by G₀W₀ in our tests."], "structure": {"cell": {"a": 5.981, "b": 10.77, "c": 7.503, "beta": 93.9}, "sites": [["C", "4e", 0.0213, 0.1514, 0.3195], ["C", "4e", 0.1801, 0.7074, 0.2491], ["C", "4e", 0.1972, 0.0955, 0.2319], ["C", "4e", 0.2278, 0.0811, 0.0484], ["H", "4e", 0.3504, 0.0689, 0.6281], ["N", "4e", 0.0732, 0.1439, 0.4957], ["N", "4e", 0.2519, 0.0704, 0.8978], ["N", "4e", 0.2672, 0.0869, 0.5071], ["N", "4e", 0.3456, 0.7475, 0.8045], ["N", "4e", 0.3506, 0.0552, 0.3568]], "relaxed_in": "r²SCAN+rVV10", "starting_structure": "a measured one from the Crystallography Open Database"}, "values": {"mean_charges_e": {"C": 0.84, "H": 0.56, "N": -0.78}, "charges_of_unlike_sites_e": {"C1": 0.67, "C2": 1.0, "C3": 0.68, "C4": 1.0, "N1": -0.59, "N2": -1.25, "N3": -0.28, "N4": -1.21, "N5": -0.58}, "mean_basin_volumes_Å3": {"C": 9.0, "H": 2.2, "N": 16.3}}, "ground_state": {"method": "r²SCAN+rVV10", "program": "our DFT code", "energy_above_hull_meV_per_atom": 453, "magnetic_order": "none"}, "notes_on_the_results": {"notes": ["The remaining notes are on the crystal's structure and ground state.", "Its volume ends 5% smaller than in the measured structure from which it began. The calculation leaves out thermal and zero-point expansion."]}, "run_times": {"this_property": ["Our DFT code, r²SCAN+rVV10 single point with Bader charges (40 atoms, 80 k-points): 21 s on 16 vCPUs (AMD EPYC)."]}}